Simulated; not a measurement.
{"formula": "SmOsSi3", "space_group": "I4mm", "property": "Bader charges", "method": {"name": "r²SCAN, with Bader's analysis of the density", "program": "our DFT code", "known_error": "In our tests on ten compounds of lanthanides with 4f in the core, our DFT code's charge on the lanthanide was 0.03 to 0.08 e higher than VASP's, and no other element's differed by more."}, "notes": ["Sites are numbered by element in the order of the structure's list, and are given only where an element's atoms differ by 0.05 e or more.", "A Bader charge is not an oxidation state: in a salt it's usually smaller, and in an alloy it also counts how the atoms share the space.", "Our own script averages the atoms' charges, and gives any maximum of the density on a bond between two like atoms of a non-metal or metalloid to those atoms.", "Electrons between the atoms, as in an electride, count as an atom's unless the density has a maximum there.", "The values leave out spin–orbit coupling.", "The remaining notes are on the crystal's structure and ground state.", "Sm is calculated as trivalent, with its 4f electrons held in the core, so their moment and levels are left out. Its PAW file is pslibrary's, regenerated with an added f projector that was set by agreement with VASP.", "The ground state's values with spin–orbit coupling are our DFT code's without it, plus the changes that VASP finds in r²SCAN, since our DFT code can't add it with our PAW files that hold 4f electrons in the core."], "structure": {"cell": {"a": 4.209, "c": 9.918}, "sites": [["Sm", "2a", 0, 0, 0], ["Os", "2a", 0, 0, 0.3433], ["Si", "2a", 0, 0, 0.5779], ["Si", "4b", 0, 0.5, 0.2362]], "relaxed_in": "r²SCAN", "starting_structure": "a calculated one from the Materials Project"}, "values": {"mean_charges_e": {"Sm": 1.62, "Os": -2.32, "Si": 0.23}, "charges_of_unlike_sites_e": {"Si1": -0.27, "Si2": 0.48}, "mean_basin_volumes_Å3": {"Sm": 17.6, "Os": 25.2, "Si": 15.0}}, "ground_state": {"method": "r²SCAN", "program": "our DFT code", "energy_above_hull_meV_per_atom": 21, "magnetic_order_without_4f_moments": "none"}, "run_times": {"this_property": ["Our DFT code, r²SCAN single point with Bader charges (5 atoms, 972 k-points): 19 s on 4 vCPUs (AMD EPYC)."]}}